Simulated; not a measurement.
{"formula": "VBe2", "space_group": "P6_3/mmc", "property": "magnetic moments under pressure", "method": {"name": "r²SCAN, from cells of slightly less and more volume with the shape and atoms relaxed, at 0 K", "program": "dft", "known_error": "In our tests of r²SCAN on three strongly magnetic metals, the net moment's fall with pressure was within 12% of the measured one in two of them, but three times too small in YFe₂, and in 29 crystals whose d ln m/d ln V was 1 or more, another meta-GGA found no magnetic order in half, and typically differed by a factor of two in the rest."}, "caution": "The crystal's structure or ground state is in some doubt; see the notes after the results.", "structure": {"cell": {"a": 4.347, "c": 7.099}, "sites": [["V", "4f", "1/3", "2/3", 0.0654], ["Be", "2a", 0, 0, 0], ["Be", "6h", 0.8297, 0.6594, 0.25]], "relaxed_in": "r²SCAN", "starting_structure": "a calculated one from the Materials Project"}, "values": {"log_moment_slope_with_log_volume": 3.97, "hydrostatic_bulk_modulus_GPa": 155}, "ground_state": {"method": "r²SCAN", "program": "dft", "energy_above_hull_meV_per_atom": 0, "magnetic_order": "antiferromagnetic", "kind_of_order_is_decided_in_this_method": false}, "notes_on_the_results": {"notes": ["With 2% less and more volume (steps of 0.02 in ln V), and the shape and atoms relaxed, in the same magnetic order, the pressure changes by +3.23 and −2.97 GPa, which is a bulk modulus of 155 GPa. Each 1% of volume changes a by 0.32% and c by 0.36%.", "The integral of the spin density's size, which is 0.30 μB per atom, changes by −7.72% when squeezed and by +8.16% when stretched, so d ln m/d ln V is 3.97.", "The remaining notes are on the crystal's structure and ground state.", "The magnetic order is undecided, since the lowest states are too close to rank with confidence. DFT often gives a metal weak moments that the real one lacks, so this one's may not be real."]}, "run_times": {"this_property": ["r²SCAN relaxation in a fixed cell, 5 runs (12 atoms, 1,008 k-points, spin-polarised): from 9 s (1 step) to 24 s (3 steps) on 16 vCPUs (AMD EPYC), summing to 90 s."]}}